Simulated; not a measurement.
{"reaction": "Ir(MeCp)(C4H6) → Ir(MeCp) + butadiene", "what": "Loss of C4H6 from (butadiene)(methylcyclopentadienyl)iridium as a neutral molecule, in the gas", "ligands": {"MeCp": "methylcyclopentadienyl", "C4H6": "butadiene"}, "about": "Each species is calculated as one uncharged molecule in vacuum, in its lowest form found, whatever its form in a real solid, liquid or vapour. Molecules are chosen to fill series, and some have never been made.", "series": ["Loss of C4H6 from M(MeCp)(C4H6) as a neutral molecule, in the gas", "Loss of L from Ir(MeCp)L as a neutral molecule, in the gas", "Loss of C4H6 from Ir(C4H6)Z as a neutral molecule, in the gas"], "method": {"program": "The DFT code, in Gaussian basis sets, with all electrons and scalar relativity (X2C).", "structures": "Shapes, conformers and spins were searched with the learned potential OrbMol-v2. The lowest few of each spin were then relaxed in PBE0-D3(BJ), which also gave the harmonic vibrations. That used x2c-TZVPPall on C and H, and the energies' basis on other atoms.", "energies": "Single points on those structures, each with a search for lower electronic states, in x2c-TZVPPall (quadruple zeta from K on) with added diffuse functions, and with no counterpoise correction. Open shells are unrestricted, and so is a singlet where that lowers it. Each species has the spin that is lowest in ωB97M-V, which is the main method. ωB97M(2) is a double hybrid. Its second-order term can fail badly for a partly filled d shell, above all in the first row.", "CCSD(T)": "On restricted Hartree–Fock orbitals, in x2c-TZVPPall, plus MP2's change on going to x2c-QZVPPall with added diffuse functions. Hf to Hg instead have cc-pwCVTZ-PP and cc-pwCVQZ-PP, with core potentials. The valence is correlated, with any shells just under it, and the rest is frozen. It isn't extrapolated to a complete basis.", "thermal_terms": "An ideal gas at 1 bar, of rigid rotors with PBE0-D3(BJ)'s unscaled harmonic vibrations. The entropy of modes under about 100 cm⁻¹ is damped by Grimme's formula. Only one conformer counts, so entropies and free energies of floppy molecules are rough. All the methods share these terms, and the spin–orbit shift.", "charges_and_bond_orders": "Intrinsic charges and spin populations come from the DFT code's own form of intrinsic atomic orbitals, and bond orders are Wiberg–Mayer indices in similar orbitals.", "spin_orbit_coupling": "Its shift is that of self-consistent two-component PBE0, in a triple-zeta basis with spin–orbit core potentials on heavy atoms. A light degenerate radical has its first-order lowering instead, and a free F, Cl or Br atom has its hydride's shift plus that lowering (an atom's from the DFT code's built-in PBE atom)."}, "check_against_measurements": "This reaction counts as unchecked, as the check had too few cases like it. On 25 measured binding enthalpies of neutral ligands (mostly CO on transition metals, and amines and ethers on group 13), ωB97M-V is off by a mean of 13 kJ/mol (12%), and misses the marks that were set beforehand.", "check_of_the_search": "Of 139 random reactions that were searched again, with 2.5 times the effort and other random starts, 0 of 263 species and 2 of 32 saddles came out over 4 kJ/mol lower. The largest fall in a barrier was 41 kJ/mol (13%). The reaction enthalpies moved by a mean of 0.1 kJ/mol (0.04%). That leaves out 1 whose repeat hadn't ended.", "products_less_reactants": {"enthalpy_at_298_K_kJ_per_mol": {"ωB97M-V": 454.0, "PBE0-D3(BJ)": 463.6, "r²SCAN-D4": 448.9, "ωB97M(2)": 493.7, "CCSD(T)": 465.4}, "agreement": "The 5 values agree on its sign. They span 45 kJ/mol, or 10% of ωB97M-V's.", "its_parts_kJ_per_mol": {"ωB97M-V electronic energy": 476.4, "spin–orbit shift": -12.8, "PBE0-D3(BJ) zero-point energy": -15.2, "heating to 298 K": 5.5}, "PBE0-D3(BJ)_entropy_at_298_K_J_per_mol_K": 221, "ωB97M-V_Gibbs_energy_at_1_bar_kJ_per_mol": {"298 K": 388, "500 K": 343, "700 K": 298}, "D3(BJ)_dispersion's_part_of_PBE0's_value_kJ_per_mol": 21.0}, "the_broken_bond_in_PBE0-D3(BJ)": {"ligand": "C4H6", "binds": "by 4 of its 4 possible donor atoms", "distances_Å": {"Ir–C": [2.108, 2.109, 2.117, 2.12]}, "sum_of_those_bonds'_orders": 2.0, "ligand's_intrinsic_charge_e": -0.44, "ligand's_Bader_charge_e": -0.34, "electronic_energy_to_part_the_unrelaxed_fragments_kJ_per_mol": 707, "their_relaxation_afterwards_kJ_per_mol": {"the rest": -11, "the ligand": -209}}, "ceilings_on_the_rate": {"method": "A rough ceiling, as no path was searched: the equilibrium constant, times the rate at which the two products would rejoin if every collision of hard spheres 5 Å across did so, and at most kT/h. A barrier to rejoining, a change of spin or the need to line up makes the real rate lower, perhaps by powers of ten. It's the forward rate alone, in the high-pressure limit, so a small molecule at a reactor's pressure can be far slower, and a surface far faster. The rates aren't checked against measurements, and an error of 10 kJ/mol changes one 8-fold at 300 °C. The methods share their entropies, whose error can be tenfold too, and isn't in the spread.", "200 °C": {"log10_of_the_rate_per_s": {"ωB97M-V": -28.8, "PBE0-D3(BJ)": -29.8, "r²SCAN-D4": -28.2, "ωB97M(2)": -33.2, "CCSD(T)": -30.0}, "spread_across_methods_in_powers_of_ten": 4.9, "in_ωB97M-V": {"set_by": "the products' parting", "ΔH_kJ_per_mol": 453, "log10_of_the_prefactor_of_exp(−ΔH/RT)_per_s": 21.3}}, "300 °C": {"log10_of_the_rate_per_s": {"ωB97M-V": -20.1, "PBE0-D3(BJ)": -20.9, "r²SCAN-D4": -19.6, "ωB97M(2)": -23.7, "CCSD(T)": -21.1}, "spread_across_methods_in_powers_of_ten": 4.1, "in_ωB97M-V": {"set_by": "the products' parting", "ΔH_kJ_per_mol": 453, "log10_of_the_prefactor_of_exp(−ΔH/RT)_per_s": 21.2}}, "400 °C": {"log10_of_the_rate_per_s": {"ωB97M-V": -13.9, "PBE0-D3(BJ)": -14.7, "r²SCAN-D4": -13.5, "ωB97M(2)": -17.0, "CCSD(T)": -14.8}, "spread_across_methods_in_powers_of_ten": 3.5, "in_ωB97M-V": {"set_by": "the products' parting", "ΔH_kJ_per_mol": 451, "log10_of_the_prefactor_of_exp(−ΔH/RT)_per_s": 21.1}}}, "species": [{"species": "Ir(MeCp)(C4H6)", "name": "(butadiene)(methylcyclopentadienyl)iridium", "formula": "C10H13Ir", "spin": "singlet", "spins_tried": ["singlet", "triplet"], "starts_relaxed": {"by the learned potential": 54, "by DFT, until clearly higher": 5}, "in_PBE0-D3(BJ)": {"bonds_to_the_centre": [{"ligand": "MeCp", "count": 1, "binds": "by 5 of its 5 possible donor atoms", "distances_Å": {"Ir–C": [2.174, 2.179, 2.193, 2.24, 2.242]}, "sum_of_those_bonds'_orders": 1.41, "ligand's_intrinsic_charge_e": -0.34}, {"ligand": "C4H6", "count": 1, "binds": "by 4 of its 4 possible donor atoms", "distances_Å": {"Ir–C": [2.108, 2.109, 2.117, 2.12]}, "sum_of_those_bonds'_orders": 2.0, "ligand's_intrinsic_charge_e": -0.44}], "angles_degrees": {"C4H6–Ir–MeCp": [174]}, "centre's_charge_e": {"intrinsic": 0.78, "Bader": 0.56}, "dipole_moment_D": 1.49, "highest_filled_level_eV": -5.66, "orbital_gap_eV": 5.49, "zero_point_energy_kJ_per_mol": 528.4, "entropy_at_298_K_J_per_mol_K": 424, "strongest_harmonic_infrared_bands_[cm⁻¹,km/mol]": [[847, 24], [3050, 31], [3116, 70], [3198, 20], [3207, 20]], "atoms_Å": "Ir 0.000 0.000 0.000; C -0.428 -1.651 1.348; C -1.666 -1.179 0.802; C -2.631 -1.981 0.000; C -1.853 0.163 1.249; C -0.738 0.535 2.048; C 0.150 -0.576 2.096; H -0.025 -2.645 1.237; H -3.333 -2.503 0.656; H -3.209 -1.345 -0.671; H -2.112 -2.727 -0.603; H -2.701 0.786 1.010; H -0.584 1.491 2.523; H 1.091 -0.610 2.623; C 1.994 0.345 -0.631; C 1.158 1.453 -0.999; C 0.021 1.117 -1.788; C -0.117 -0.280 -2.095; H 2.331 -0.352 -1.391; H 2.738 0.536 0.135; H 1.281 2.454 -0.605; H -0.739 1.857 -2.008; H 0.725 -0.827 -2.507; H -1.073 -0.592 -2.504"}}, {"species": "Ir(MeCp)", "name": "(methylcyclopentadienyl)iridium", "formula": "C6H7Ir", "spin": "triplet", "⟨S²⟩_in_ωB97M-V": 2.02, "spins_tried": ["singlet", "triplet", "quintet"], "electronic_energies_of_other_low_spins_over_this_one_kJ_per_mol": {"broken-symmetry singlet (a mixture of spins, with ⟨S²⟩ = 0.99 in ωB97M-V)": {"ωB97M-V": 25.9, "PBE0-D3(BJ)": 27.9, "r²SCAN-D4": 24.3, "ωB97M(2)": 25.3}}, "starts_relaxed": {"by the learned potential": 78, "by DFT, until clearly higher": 3}, "in_PBE0-D3(BJ)": {"bonds_to_the_centre": [{"ligand": "MeCp", "count": 1, "binds": "by 5 of its 5 possible donor atoms", "distances_Å": {"Ir–C": [2.084, 2.085, 2.266, 2.267, 2.343]}, "sum_of_those_bonds'_orders": 2.14, "ligand's_intrinsic_charge_e": -0.28}], "centre's_charge_e": {"intrinsic": 0.28, "Bader": 0.1}, "centre's_intrinsic_spin_population": 1.53, "dipole_moment_D": 1.73, "highest_filled_level_eV": -4.84, "orbital_gap_eV": 2.49, "zero_point_energy_kJ_per_mol": 289.3, "entropy_at_298_K_J_per_mol_K": 368, "strongest_harmonic_infrared_bands_[cm⁻¹,km/mol]": [[535, 37], [1030, 23], [1257, 27], [1370, 26], [3045, 29]], "atoms_Å": "Ir 0.000 0.000 0.000; C 0.116 1.688 1.509; C 0.202 0.498 2.280; C -0.719 0.109 3.382; C 1.317 -0.257 1.826; C 1.906 0.431 0.722; C 1.149 1.659 0.522; H -0.624 2.463 1.631; H -0.799 -0.975 3.466; H -1.718 0.516 3.224; H -0.354 0.490 4.340; H 1.639 -1.205 2.229; H 2.809 0.151 0.202; H 1.391 2.447 -0.174"}}, {"species": "butadiene", "name": "1,3-butadiene", "formula": "C4H6", "smiles": "C=CC=C", "spin": "singlet"}], "run_times": ["search over shapes, conformers and spins, with the learned potential OrbMol-v2, 3 runs (10 to 24 atoms): 28 to 240 s each on 4 vCPUs (AMD EPYC).", "PBE0-D3(BJ) relaxations and vibrations, in the DFT code (24 atoms): 679 s on 16 vCPUs (AMD EPYC).", "single points in four functionals, with PBE0's charges and bond orders, in the DFT code (24 atoms): 177 s on 16 vCPUs (AMD EPYC).", "PBE0-D3(BJ) relaxations and vibrations, in the DFT code (14 atoms): 720 s on 8 vCPUs (AMD EPYC).", "single points in four functionals, with PBE0's charges and bond orders, in the DFT code, 2 runs (14 atoms): 273 to 418 s each on 8 vCPUs (AMD EPYC).", "PBE0-D3(BJ) relaxations and vibrations, in the DFT code (10 atoms): 17 s on 4 vCPUs (AMD EPYC).", "single points in four functionals, with PBE0's charges and bond orders, in the DFT code (10 atoms): 33 s on 4 vCPUs (AMD EPYC).", "PBE0 single points without and with spin–orbit coupling, in the DFT code (24 atoms): 20 s on 8 vCPUs (AMD EPYC).", "CCSD(T) in a triple-zeta basis, and MP2 in a quadruple-zeta one, in the DFT code (24 atoms): 43 s on one H100.", "PBE0 single points without and with spin–orbit coupling, in the DFT code, 2 runs (10 to 14 atoms): 4 to 84 s each on 4 vCPUs (AMD EPYC).", "CCSD(T) in a triple-zeta basis, and MP2 in a quadruple-zeta one, in the DFT code, in which at least one calculation stopped for want of memory (14 atoms): 347 s on 16 vCPUs (AMD EPYC).", "CCSD(T) in a triple-zeta basis, and MP2 in a quadruple-zeta one, in the DFT code (14 atoms): 890 s on 32 vCPUs (AMD EPYC).", "CCSD(T) in a triple-zeta basis, and MP2 in a quadruple-zeta one, in the DFT code (10 atoms): 13 s on 8 vCPUs (AMD EPYC).", "PBE0-D3(BJ) single points of the two unrelaxed fragments, in the DFT code (14 atoms): 22 s on 8 vCPUs (AMD EPYC)."]}